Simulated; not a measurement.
{"formula": "CoU2O6", "space_group": "P321", "property": "lattice thermal conductivity", "of": {"temperature_K": 600}, "method": {"name": "the phonons' Boltzmann equation with three-phonon, four-phonon and isotope scattering but none by spins, and wave-like tunnelling between branches, on forces from r²SCAN+U", "program": "The DFT code, phono3py 4.13 and FourPhonon 1.3, with our own scripts for the force constants"}, "notes": ["The crystal is taken as perfectly ordered, and any mixing of its elements on one kind of site, as in a solid solution, would usually lower the conductivity, and greatly if their masses differ widely.", "The conductivity is a mean over directions, for the perfect lattice as it is at 0 K, whether or not that survives to this temperature.", "The forces are those of the ferrimagnetic state that was calculated, at 0 K. Heat that the spins carry is left out, and so is their scattering of phonons. That scattering would lower the lattice's part, above all where the spins are disordered. In our test at 300 K, MnF₂, MnO and MnTe, and NiO and Fe₂O₃ with a U, came out at 0.7 to 1.4 times their measured conductivities, but Cr₂O₃ at 3.4 times.", "The strongest bonds set the cubic forces' share, which says little of a loosely held atom.", "The carriers' medians are weighted by the heat that each mode carries, and that of the free path needn't be the product of the other two. These medians follow whichever modes still carry the heat, so more scattering can raise them.", "Branches are counted from the lowest at each wavevector.", "The phonons' mesh has 225 wavevectors, and a listed mode's share of the heat is that of all its equivalent wavevectors together. The modes nearest Γ also stand for the longer waves that the mesh misses, so their shares, and those of the lowest frequencies, depend on the mesh.", "Tunnelling between branches is in the conductivity, and is left out of the shares of the heat and of the medians.", "An element's sites are numbered in the order in which the structure lists them.", "The heat capacity and the diffusivity too are the vibrations' alone.", "Wavevectors q are in the reciprocal axes of the conventional cell.", "The vibrations are calculated without spin–orbit coupling, which can shift them with such heavy atoms.", "The remaining notes are on the crystal's structure and ground state.", "The ground state's moments on uranium are the spins alone, without the orbital moments that spin–orbit coupling brings. The real moments on uranium, and their order, may be quite different, or they may vanish.", "In our tests on oxides, the gap in r²SCAN with a U missed measured ones by 0.5 eV on average, and was about as often too wide as too narrow.", "With spin–orbit coupling a gap in r²SCAN+U is usually too narrow, so it needn't be nearer the real one than the gap without.", "r²SCAN+U can choose the wrong magnetic order, or give one to a crystal that really has none."], "caution": "Some of these results are doubtful; see the notes after them.", "values": {"conductivity_W_per_m_K": 2.8, "conductivity_by_axis_W_per_m_K": {"a": 2.5, "b": 2.5, "c": 3.3}, "isotopically_pure_conductivity_W_per_m_K": 2.8, "conductivity_in_100_nm_grains_W_per_m_K": 2.3, "conductivity_by_axis_within_one_100_nm_grain_W_per_m_K": {"a": 2.0, "b": 2.0, "c": 2.7}, "frequency_below_which_heat_is_carried_in_100_nm_grains_cm-1": {"50%": 51, "90%": 136}, "percent_of_heat_by_the_lowest_three_branches_in_100_nm_grains": 68, "lattice_thermal_diffusivity_mm2_per_s": 0.94, "isochoric_heat_capacity_MJ_per_m3_K": 2.92, "heat_carriers": {"median_free_path_nm": 24, "median_speed_km_per_s": 2.3, "median_lifetime_ps": 8.8, "percent_of_heat_capacity_that_carries_half_the_heat": 0.6}, "frequency_below_which_heat_is_carried_cm-1": {"50%": 43, "90%": 113}, "percent_of_heat_by_frequency_cm-1": {"0 to 25": 17, "25 to 50": 41, "50 to 75": 20, "75 to 100": 9, "100 to 125": 5, "125 to 150": 2, "150 to 175": 1, "175 to 200": 1, "200 to 225": 0, "over 225": 5}, "percent_of_heat_by_branch": {"1": 32, "2": 27, "3": 16, "4": 4, "5": 2, "6": 3, "7 to 81": 16}, "modes_that_carry_the_most_heat": [{"branch": 2, "at": "q = (1/5, 0, 0)", "equivalent_wavevectors": 6, "frequency_cm-1": 26, "speed_km_per_s": 3.1, "lifetime_ps": 21, "percent_of_heat": 5.7}, {"branch": 3, "at": "q = (1/5, 0, 0)", "equivalent_wavevectors": 6, "frequency_cm-1": 40, "speed_km_per_s": 4.5, "lifetime_ps": 9.0, "percent_of_heat": 5.1}, {"branch": 1, "at": "q = (1/5, 0, 0)", "equivalent_wavevectors": 6, "frequency_cm-1": 19, "speed_km_per_s": 2.3, "lifetime_ps": 33, "percent_of_heat": 4.9}, {"branch": 1, "at": "q = (1/5, 0, 1/9)", "equivalent_wavevectors": 6, "frequency_cm-1": 24, "speed_km_per_s": 2.2, "lifetime_ps": 34, "percent_of_heat": 3.9}, {"branch": 1, "at": "q = (0, 1/5, 1/9)", "equivalent_wavevectors": 6, "frequency_cm-1": 24, "speed_km_per_s": 2.1, "lifetime_ps": 35, "percent_of_heat": 3.8}, {"branch": 2, "at": "q = (1/5, 0, 1/9)", "equivalent_wavevectors": 6, "frequency_cm-1": 31, "speed_km_per_s": 2.9, "lifetime_ps": 18, "percent_of_heat": 3.5}, {"branch": 1, "at": "q = (1/5, 1/5, 1/9)", "equivalent_wavevectors": 12, "frequency_cm-1": 40, "speed_km_per_s": 2.6, "lifetime_ps": 11, "percent_of_heat": 3.0}, {"branch": 3, "at": "q = (0, 0, 1/9)", "equivalent_wavevectors": 2, "frequency_cm-1": 35, "speed_km_per_s": 4.7, "lifetime_ps": 14, "percent_of_heat": 2.8}], "heat_capacity_weighted_anharmonic_linewidth_percent_of_frequency": 5.2, "cubic_forces_at_classical_thermal_displacements_percent_of_harmonic": 21, "four_phonon_percent_of_heat_carrying_phonons_scattering": 6, "tunnelling_percent_of_conductivity": 28}, "structure": {"cell": {"a": 9.172, "c": 4.988}, "sites": [["Co", "1a", 0, 0, 0], ["Co", "2d", "1/3", "2/3", 0.4946], ["U", "3e", 0.354, 0, 0], ["U", "3f", 0.6882, 0, 0.5], ["O", "6g", 0.1109, 0.5673, 0.2643], ["O", "6g", 0.1007, 0.2236, 0.2238], ["O", "6g", 0.2181, 0.4441, 0.7257]], "relaxed_in": "r²SCAN+U (U = 2.3 eV on Co and 1 eV on uranium)", "starting_structure": "a calculated one from the Materials Project"}, "ground_state": {"method": "r²SCAN+U", "program": "dft", "energy_above_hull_meV_per_atom": 0, "magnetic_order": "ferrimagnetic"}, "notes_on_the_results": {"notes": ["The force constants were fitted to the forces in 52 randomly displaced supercells, with Born charges found by perturbation theory with PBEsol+U, on the crystal as relaxed in that, with a U of 3.32 eV on Co and 4 eV on uranium.", "The conductivity would be 5% higher without four-phonon scattering, and unchanged in the relaxation-time approximation.", "Our own correction for the longest sound waves, which phono3py's mesh samples poorly, gives 12% of the conductivity.", "The grains' walls are taken to scatter every phonon. The conductivity in grains includes 0.79 W/(m K) of tunnelling, which was calculated again with the walls' scattering added to the modes' widths. The values by axis within one grain include tunnelling.", "Tunnelling isn't calculated again for the mean values without four-phonon scattering and with one isotope of each element, but is held at 0.79 W/(m K).", "By the fitted force constants, the lowest optical mode at Γ is 74 cm⁻¹, moving the atoms mostly perpendicular to c, with 92% of its kinetic energy on U (56% on U1 and 36% on U2); and the lowest mode of the waves that double the cell, at M, is 46 cm⁻¹, moving the atoms mostly perpendicular to c, with 79% of its kinetic energy on U (40% on U2 and 39% on U1) and 13% on O. A mode can be low because its atoms are heavy, so these shares needn't show which atom is held most loosely.", "At 600 K its phonons are strongly damped. Heat then also shifts their frequencies, which is left out, and can change the value by a third or more.", "A separate calculation of its harmonic spectrum, by frozen waves, found no imaginary mode at its own wavevectors."], "on_the_method": {"known_error": "In our test of r²SCAN near 300 K on 7 crystals with such strongly damped phonons, it was typically a factor of 1.4 from the measured value, and mostly too low. None of those was a metal or a magnet, or held hydrogen."}}, "run_times": {"this_property": ["Drawing of randomly displaced supercells: 2 s on 4 vCPUs (AMD EPYC).", "r²SCAN+U single point, 56 runs (spin-polarised): from 3.8 min (81 atoms, 4 k-points) to 55 min (135 atoms, 4 k-points) on 16 vCPUs (Intel Xeon), summing to 12 h.", "PBEsol+U single point, 2 runs (27 atoms, 36 k-points, spin-polarised): 2.2 to 2.5 min each on 4 vCPUs (Intel Xeon).", "PBEsol+U single point (27 atoms, 128 k-points, spin-polarised): 91 s on 16 vCPUs (Intel Xeon).", "PBEsol+U search for the lowest filling of the orbitals (27 atoms, 9 k-points, spin-polarised, light settings): 2.1 min on 4 vCPUs (Intel Xeon).", "PBEsol+U relaxation (27 atoms, 36 k-points, spin-polarised, 6 steps): 3.0 min on 16 vCPUs (Intel Xeon).", "PBEsol+U single point with band energies, 3 runs (27 atoms, 128 k-points, spin-polarised): from 94 s (bands at 41 k-points) to 2.4 min (bands at 15 k-points) on 16 vCPUs (Intel Xeon), summing to 5.9 min.", "PBEsol+U DFPT permittivity and Born charges with their ground state (27 atoms, 45 k-points, 96-point k-mesh for the field's response in a reduced basis, spin-polarised): 12 min on 16 vCPUs (Intel Xeon).", "phono3py and FourPhonon, phonon Boltzmann transport with three-phonon scattering and randomly sampled four-phonon processes, after a fit of force constants to given forces (27 atoms, 225 three-phonon q-points): 6.1 min on 16 vCPUs (AMD EPYC).", "Together these used 195 vCPU-hours."]}}